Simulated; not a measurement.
{"formula": "MnSe", "space_group": "P6_3mc", "property": "refractive index and optical absorption", "method": {"name": "r²SCAN by independent particles, moved to HSE06's gap, without excitons, local fields, phonons or spin–orbit coupling", "program": "dft", "known_error": "We have no test on magnets, and in our tests on 54 other crystals with direct gaps over 1.2 eV, it missed the refractive index measured below the gap by 3% on average."}, "notes": ["In a magnet one shift for all transitions is crude, and those within an ion's own shell, which colour many such crystals, are missing. Its magnetic order, with its orbitals, has less symmetry than the given structure, and so adds to any difference between polarisations. Domains, or warmth, would average that part out.", "The onsets share the error of HSE06's gap. In our tests on eight chalcogenides of divalent manganese, HSE06 missed the measured gap by 0.3 eV on average, and was about 1 eV too narrow in the one oxide.", "The remaining notes are on the crystal's structure and ground state.", "r²SCAN can choose the wrong magnetic order, or give one to a crystal that really has none."], "caution": "Some of these results are doubtful; see the notes after them.", "values": {"refractive_index_at_long_wavelengths": 2.36, "electronic_permittivity": 5.57, "refractive_index_at_589_nm": 2.51, "refractive_index_at_589_nm_by_polarisation": {"across c": 2.5, "along c": 2.53}, "birefringence_at_long_wavelengths": 0.042, "birefringence_at_589_nm": 0.058, "abbe_number": 12, "onset_of_direct_absorption_at_1_per_μm_eV": 3.43, "onset_above_band_gap_eV": 0.15, "onset_of_direct_absorption_at_10_per_μm_eV": 3.72, "direct_absorption_at_589_nm_per_μm": 0, "efficiency_of_an_ideal_solar_cell_0.5_μm_thick_by_direct_absorption_percent": 1.6}, "measured": ["Measured on MnSe (α, Fm-3m): electronic permittivity 8 (between 0.1 and 1.0 eV, infrared reflectivity dispersion analysis).", "Measured on MnSe (Fm-3m): refractive index 2.83 (long-wavelength limit, n infinity).", "Measured on MnSe (cubic, Fm-3m): refractive index 2.697.", "Measured on MnSe (Fm-3m): refractive index 2.83 (extrapolated to infinite wavelength).", "Measured on MnSe (Fm-3m): refractive index 3.12 (at 589 nm)."], "structure": {"cell": {"a": 4.132, "c": 6.769}, "sites": [["Mn", "2b", "1/3", "2/3", 0], ["Se", "2b", "1/3", "2/3", 0.3745]], "relaxed_in": "r²SCAN", "starting_structure": "a measured one from the Crystallography Open Database"}, "ground_state": {"method": "r²SCAN", "program": "dft", "energy_above_hull_meV_per_atom": 0, "magnetic_order": "antiferromagnetic"}, "notes_on_the_results": {"notes": ["Every transition is moved up by 0.86 eV, which makes the least direct gap 3.32 eV, as in HSE06. The band gap in HSE06 is 3.28 eV, and without phonons nothing is absorbed between the two.", "The transition across r²SCAN's least direct gap is weak: its Kane energy 2|p|²/m is 0.30 eV, as a mean over polarisations (0.44 across c and 0.00 along c). The first transition at that point whose mean Kane energy is 1 eV or more lies 0.26 eV higher.", "Some polarisation reaches 1 per μm at 3.34 eV, and at 3.65 eV all of them do, a spread of 0.32 eV. By axis, it is first reached at 3.38 eV across c and 3.65 eV along c.", "Up to 10 eV, the mean ε₂, smoothed, has peaks of 8.7 at 4.2 eV, 8.2 at 4.8 eV and 6.3 at 9.0 eV.", "The order of its spins splits polarisations that the given structure makes alike, so the spread of the onsets is unsure, and the birefringence may owe something to that order.", "The remaining notes are on the crystal's structure and ground state.", "In its magnetic order, a distortion strains the crystal by up to 0.5%, which is averaged out in the structure that is given.", "Without a U, the gap in r²SCAN of a compound with moments on an open d shell can be several times too narrow."]}, "run_times": {"this_property": ["HSE06 single point with band energies (8 atoms, 45 k-points, bands at 4 k-points, spin-polarised): 2.6 min on 16 vCPUs (AMD EPYC).", "r²SCAN single point with independent-particle optics, 2 runs (8 atoms, 180 k-points, spin-polarised): 38 s (1 k-point for the optics, 35 empty bands) and 14 min (57 empty bands) on 4 vCPUs (AMD EPYC).", "Together these used 99 vCPU-minutes."]}}